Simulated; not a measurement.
{"material": "Zr₅Si₃ on AlGaSb₂(110)", "family": "semiconductors under one contact", "design": {"semiconductor": "AlGaSb2", "face": "(110)", "contact": "Zr5Si3"}, "name": "Zr₅Si₃ on AlGaSb₂(110)", "semiconductor": "AlGaSb2", "semiconductor_face": "(110)", "contact": "Zr5Si3", "contact_structure": "Mn₅Si₃ type", "contact_space_group": "P6_3/mcm", "spin": "none, so any magnetic order is left out", "terminating_element": null, "segregated_element": null, "method": "Periodic cells of alternating semiconductor and contact, each with two interfaces and its own orientation of the contact, which takes the strain. The learned potential PET-MAD chose each cell's endings and arrangement. Our DFT code then relaxed all but the semiconductor's middle in r²SCAN (PAW, 480 eV). A barrier joins r²SCAN's Fermi level to the bulk's HSE06 band edges through the electrostatic potential in that middle, with spin–orbit coupling in the valence edge. It and the interface energy are means of the cell's two interfaces. The interface energy is against the bulk semiconductor and the strained contact, whose strain energy is the learned potential's, at the chemical potentials given, which are in the middle of any range that is left free, and against the pure element for any added atoms. That with no reservoir has each cell at the potentials that favour it least, of those that the two crystals allow with the difference between the two mixed elements held as given. A relaxation has settled once its forces are under 0.12 eV/Å and the next step promises under 0.03 eV, or once they are under 0.35 eV/Å and two steps have gained under 0.03 eV.", "check_against_measurements": {"summary": "The calculated electron barriers were compared with 84 published values, for cleanly laid metals and a few silicides on 16 semiconductors, and their difference between two semiconductors under one contact was 0.42 eV off (root mean square), or 0.38 eV without two partly finished cases. Diamond, SiC, GaN and ZnO were then set aside, as their barriers had been 0.6 to 1.2 eV off in separate checks of changing the contact, and on the other eleven it was 0.30 eV off, against 0.58 eV for predicting none, with barriers that were 0.16 eV too low on average, and nearly 0.4 eV on ZnS, ZnTe and CdTe. The difference between two contacts on one III–V crystal was worse than predicting none, and so was that between two nitrides or other such compounds on Si or Ge. On Ge, counting a later comparison, six of the seven contacts that were calculated under 0.35 eV measure 0.49 to 0.60. The ordered alloys, InAs, GaSb, AlSb, AlP, BP, BAs, BeTe, CdSe, the polar faces of CdS, compound contacts on any of these but Si and Ge, hole barriers, interface energies and the effect of changing the face are unchecked.", "properties": {"electron barrier": {"bar": "missed, with an error in a change of 0.42 eV, against a bar of 0.40 and 1.50 for predicting no change, once two partly finished cases are counted", "least_change_taken_as_resolved": "0.45 eV"}}, "failed": {"a barrier's change between two contacts on one III–V crystal": "an error in a change of 0.22 eV, against a bar of 0.40 and 0.17 for predicting no change", "a barrier's change between two nitrides or other such compounds on Si or Ge": "an error in a change of 0.36 eV, against a bar of 0.40 and 0.26 for predicting no change"}}, "notes": ["with one cell, the barrier is that of the arrangement found, and another search could give a different one", "every interface is clean and at 0 K; the search lets the outer 3 to 4 Å of each crystal mix, which for a reactive metal can take up most or all of the contact, as that may be only 11 Å thick", "the search is short and can miss the lowest arrangement, and the barriers have no image lowering or band bending", "the k-mesh is shifted to leave out the zone's centre, so states at a band's very edge aren't sampled; a negative barrier means that the Fermi level lies in the band, and its size is rough", "VASP supplied the band edges' small steps from the k-mesh to the true extrema, and the spin–orbit shift", "the two mixed elements' chemical potentials differ as the energies of formation of AlSb and GaSb do, or as nearly as the contact allows", "AlGaSb₂ is an ordered crystal, which stands for the alloy with equal parts", "a parent compound's calculated gap is 0.2 to 0.4 eV too narrow, so this crystal's is probably narrower than the real alloy's"], "caution": "Some of these results are doubtful; see the notes after them.", "electron_barrier_eV": 0.11, "hole_barrier_eV": 0.73, "hse06_band_gap_eV": 0.85, "interface_energy_J_per_m2": 0.87, "interface_energy_with_no_reservoir_J_per_m2": 1.29, "values_are": "means over the cells", "cells_without_a_result": 0, "barrier_standard_error_eV": 0.14, "barrier_standard_error_is": "from the 0.14 eV by which such a contact's cells usually scatter", "chemical_potentials_against_the_elements_eV": {"Al": -0.3, "Ga": -0.23, "Sb": -0.23, "Zr": -0.7, "Si": -1.17}, "cells": [{"contact_face": "(10-10)", "contact_strains_percent": [-4.2, -5.7], "area_angstrom2": 80.4, "formula": "Al18Ga22Sb39Si32Zr59", "electron_barrier_eV": 0.11, "hole_barrier_eV": 0.73, "interface_energy_J_per_m2": 0.87, "k_mesh": [4, 4, 1], "largest_force_eV_per_angstrom": 0.207, "relaxation_settled": true, "thickest_mixed_layer_angstrom": 0.5, "contact_atoms": 91, "contact_atoms_over_3.6_angstrom_from_the_semiconductors": 67, "structure_from_the_learned_potential": {"lattice_angstrom": [[4.358, 6.152, 0.0], [-8.716, 6.152, 0.0], [-4.131, 1.898, 48.435]], "species": ["Zr", "Zr", "Zr", "Zr", "Si", "Si", "Si", "Si", "Si", "Si", "Si", "Si", "Zr", "Zr", "Zr", "Zr", "Zr", "Zr", "Zr", "Zr", "Ga", "Sb", "Zr", "Ga", "Ga", "Sb", "Ga", "Sb", "Al", "Sb", "Sb", "Al", "Sb", "Al", "Sb", "Sb", "Ga", "Ga", "Ga", "Sb", "Sb", "Al", "Sb", "Al", "Sb", "Al", "Ga", "Sb", "Ga", "Sb", "Ga", "Sb", "Sb", "Al", "Sb", "Al", "Sb", "Al", "Ga", "Sb", "Ga", "Sb", "Ga", "Sb", "Sb", "Al", "Sb", "Al", "Sb", "Al", "Ga", "Sb", "Ga", "Sb", "Ga", "Sb", "Sb", "Al", "Al", "Sb", "Al", "Sb", "Ga", "Sb", "Ga", "Sb", "Sb", "Ga", "Sb", "Al", "Al", "Sb", "Al", "Sb", "Ga", "Sb", "Sb", "Sb", "Ga", "Zr", "Zr", "Ga", "Zr", "Zr", "Zr", "Zr", "Zr", "Zr", "Zr", "Zr", "Si", "Si", "Si", "Si", "Si", "Si", "Si", "Si", "Zr", "Zr", "Zr", "Zr", "Zr", "Zr", "Zr", "Zr", "Zr", "Zr", "Zr", "Zr", "Si", "Si", "Si", "Si", "Zr", "Zr", "Zr", "Zr", "Zr", "Zr", "Zr", "Zr", "Si", "Si", "Si", "Si", "Si", "Si", "Si", "Si", "Zr", "Zr", "Zr", "Zr", "Zr", "Zr", "Zr", "Zr", "Zr", "Zr", "Zr", "Zr", "Si", "Si", "Si", "Si", "Zr", "Zr", "Zr", "Zr"], "cartesian_positions_angstrom": [[-4.461, 8.844, -17.292], [2.075, 4.228, -17.293], [-2.293, 7.275, -17.234], [-0.113, 5.752, -17.233], [0.126, 8.43, -16.804], [-0.308, 3.055, -16.79], [-4.768, 6.224, -16.743], [-4.216, 11.52, -16.731], [-6.412, 8.367, -15.455], [-2.529, 9.262, -15.419], [1.857, 6.158, -15.316], [-2.0, 5.386, -15.163], [-2.272, 2.718, -14.896], [-4.452, 4.263, -14.855], [-6.667, 5.778, -14.644], [-0.116, 1.16, -14.599], [0.46, 4.157, -14.355], [-5.021, 10.35, -14.353], [-0.557, 7.374, -14.251], [-3.947, 7.322, -14.197], [-2.552, 9.655, -12.989], [-6.509, 8.226, -12.494], [-2.222, 4.75, -12.45], [-5.004, 5.291, -12.349], [-4.16, 12.095, -12.16], [-2.098, 1.636, -12.155], [0.403, 5.864, -12.039], [-2.072, 7.456, -11.601], [-6.498, 9.145, -9.936], [-4.336, 10.788, -9.845], [-4.362, 4.651, -9.845], [-2.174, 3.035, -9.846], [0.034, 4.57, -9.759], [-2.156, 9.242, -9.654], [-6.534, 7.705, -7.682], [2.18, 7.684, -7.655], [-4.344, 12.3, -7.636], [-4.369, 6.18, -7.612], [-0.002, 6.156, -7.6], [-2.177, 7.659, -7.556], [-4.358, 4.62, -5.448], [-2.179, 9.228, -5.448], [-4.358, 10.772, -5.448], [2.179, 3.076, -5.448], [0.0, 4.62, -5.448], [-2.179, 3.076, -5.448], [-4.358, 6.152, -3.269], [-2.179, 7.684, -3.269], [4.358, 6.152, -3.269], [-6.537, 7.684, -3.269], [0.0, 6.152, -3.269], [2.179, 7.684, -3.269], [-4.358, 4.62, -1.09], [-2.179, 9.228, -1.09], [-4.358, 10.772, -1.09], [2.179, 3.076, -1.09], [0.0, 4.62, -1.09], [-2.179, 3.076, -1.09], [-4.358, 6.152, 1.09], [-2.179, 7.684, 1.09], [4.358, 6.152, 1.09], [-6.537, 7.684, 1.09], [0.0, 6.152, 1.09], [2.179, 7.684, 1.09], [-4.358, 4.62, 3.269], [-2.179, 9.228, 3.269], [-4.358, 10.772, 3.269], [2.179, 3.076, 3.269], [0.0, 4.62, 3.269], [-2.179, 3.076, 3.269], [-4.358, 6.152, 5.448], [-2.179, 7.684, 5.448], [4.358, 6.152, 5.448], [-6.537, 7.684, 5.448], [0.0, 6.152, 5.448], [2.179, 7.684, 5.448], [-4.335, 10.729, 7.58], [-2.214, 3.082, 7.596], [-6.535, 9.226, 7.625], [-0.015, 4.589, 7.639], [-2.156, 9.191, 7.645], [-4.375, 4.63, 7.66], [0.042, 0.095, 9.617], [2.168, 7.66, 9.747], [-0.027, 6.164, 9.783], [-6.495, 7.725, 9.838], [-2.22, 7.67, 9.865], [-4.382, 6.103, 9.892], [-4.324, 10.84, 11.784], [-2.256, 3.096, 11.851], [2.187, 3.106, 12.034], [-0.052, 4.616, 12.05], [-2.12, 9.2, 12.053], [-4.374, 4.658, 12.126], [-0.035, 0.276, 13.886], [1.764, 7.764, 14.004], [-2.472, 7.433, 14.141], [-5.942, 7.699, 14.172], [-0.065, 5.847, 14.548], [0.08, 2.864, 14.568], [-4.13, 9.947, 14.601], [-4.377, 5.048, 14.924], [2.785, 6.081, 16.325], [-6.985, 6.125, 16.333], [-1.487, 9.178, 16.414], [-2.618, 3.144, 16.497], [-2.051, 6.095, 16.767], [-4.225, 7.628, 16.771], [-6.41, 9.197, 16.877], [0.116, 4.592, 17.054], [-0.148, 1.921, 17.264], [-3.97, 10.277, 17.31], [0.343, 7.276, 17.426], [-4.503, 5.048, 17.499], [-2.295, 8.043, 18.829], [-6.142, 7.218, 18.83], [2.07, 4.99, 18.904], [-1.847, 4.206, 18.933], [-8.595, 6.12, 19.29], [-2.051, 1.511, 19.33], [-6.438, 4.573, 19.346], [-4.244, 3.051, 19.388], [-0.397, 6.145, 19.9], [-4.76, 9.212, 19.816], [0.65, 3.0, 19.854], [-3.712, 6.118, 19.903], [-1.991, 3.915, 21.7], [-6.352, 6.998, 21.669], [2.235, 5.241, 21.687], [-2.135, 8.325, 21.678], [0.765, 7.776, 21.7], [-3.62, 10.856, 21.677], [-0.511, 1.375, 21.68], [-4.887, 4.468, 21.701], [0.641, 3.015, 23.52], [-3.719, 6.095, 23.526], [-0.403, 6.151, 23.532], [-4.764, 9.226, 23.522], [-4.239, 3.046, 24.038], [-8.597, 6.12, 24.034], [-2.057, 1.505, 24.041], [-6.423, 4.582, 24.035], [2.048, 4.992, 24.487], [-2.312, 8.072, 24.485], [-1.808, 4.172, 24.492], [-6.169, 7.247, 24.483], [0.371, 7.247, 26.035], [-3.988, 10.324, 26.03], [-0.13, 1.921, 26.033], [-4.492, 4.998, 26.03], [-2.06, 6.125, 26.483], [-6.417, 9.197, 26.483], [0.123, 4.584, 26.484], [-4.241, 7.66, 26.481], [-2.583, 3.074, 26.989], [-6.942, 6.151, 26.994], [2.823, 6.093, 26.993], [-1.539, 9.17, 26.993], [0.186, 6.994, 28.84], [-4.17, 10.071, 28.833], [0.056, 2.171, 28.84], [-4.316, 5.25, 28.832], [-1.426, 4.705, 28.816], [-5.784, 7.78, 28.838], [1.678, 4.456, 28.833], [-2.706, 7.545, 28.828], [2.838, 6.121, 30.637], [-1.54, 9.179, 30.644], [-2.607, 3.045, 30.593], [-6.937, 6.162, 30.681]]}, "structure_relaxed_in_r2scan": {"lattice_angstrom": [[4.358, 6.152, 0.0], [-8.716, 6.152, 0.0], [-4.148, 1.876, 48.412]], "species": ["Zr", "Zr", "Zr", "Zr", "Si", "Si", "Si", "Si", "Si", "Si", "Si", "Si", "Zr", "Zr", "Zr", "Zr", "Zr", "Zr", "Zr", "Zr", "Ga", "Sb", "Zr", "Ga", "Ga", "Sb", "Ga", "Sb", "Al", "Sb", "Sb", "Al", "Sb", "Al", "Sb", "Sb", "Ga", "Ga", "Ga", "Sb", "Sb", "Al", "Sb", "Al", "Sb", "Al", "Ga", "Sb", "Ga", "Sb", "Ga", "Sb", "Sb", "Al", "Sb", "Al", "Sb", "Al", "Ga", "Sb", "Ga", "Sb", "Ga", "Sb", "Sb", "Al", "Sb", "Al", "Sb", "Al", "Ga", "Sb", "Ga", "Sb", "Ga", "Sb", "Sb", "Al", "Al", "Sb", "Al", "Sb", "Ga", "Sb", "Ga", "Sb", "Sb", "Ga", "Sb", "Al", "Al", "Sb", "Al", "Sb", "Ga", "Sb", "Sb", "Sb", "Ga", "Zr", "Zr", "Ga", "Zr", "Zr", "Zr", "Zr", "Zr", "Zr", "Zr", "Zr", "Si", "Si", "Si", "Si", "Si", "Si", "Si", "Si", "Zr", "Zr", "Zr", "Zr", "Zr", "Zr", "Zr", "Zr", "Zr", "Zr", "Zr", "Zr", "Si", "Si", "Si", "Si", "Zr", "Zr", "Zr", "Zr", "Zr", "Zr", "Zr", "Zr", "Si", "Si", "Si", "Si", "Si", "Si", "Si", "Si", "Zr", "Zr", "Zr", "Zr", "Zr", "Zr", "Zr", "Zr", "Zr", "Zr", "Zr", "Zr", "Si", "Si", "Si", "Si", "Zr", "Zr", "Zr", "Zr"], "cartesian_positions_angstrom": [[-4.45, 8.861, -17.27], [2.085, 4.237, -17.291], [-2.288, 7.296, -17.227], [-0.102, 5.765, -17.192], [0.13, 8.446, -16.792], [-0.28, 3.058, -16.79], [-4.762, 6.238, -16.754], [-4.216, 11.548, -16.764], [-6.441, 8.352, -15.474], [-2.499, 9.26, -15.373], [1.889, 6.163, -15.287], [-1.994, 5.417, -15.14], [-2.254, 2.745, -14.917], [-4.447, 4.293, -14.82], [-6.674, 5.788, -14.615], [-0.119, 1.17, -14.573], [0.466, 4.18, -14.316], [-4.982, 10.33, -14.39], [-0.515, 7.392, -14.202], [-3.959, 7.324, -14.212], [-2.484, 9.687, -12.98], [-6.509, 8.319, -12.551], [-2.264, 4.707, -12.496], [-4.994, 5.352, -12.319], [-4.251, 12.021, -12.175], [-2.13, 1.682, -12.156], [0.378, 5.872, -11.996], [-2.133, 7.448, -11.636], [-6.495, 9.133, -9.946], [-4.338, 10.778, -9.822], [-4.379, 4.636, -9.83], [-2.196, 3.027, -9.833], [0.03, 4.552, -9.747], [-2.165, 9.215, -9.674], [-6.538, 7.696, -7.666], [2.173, 7.675, -7.636], [-4.352, 12.3, -7.637], [-4.376, 6.164, -7.621], [-0.005, 6.142, -7.611], [-2.184, 7.649, -7.554], [-4.358, 4.62, -5.448], [-2.179, 9.228, -5.448], [-4.358, 10.772, -5.448], [2.179, 3.076, -5.448], [0.0, 4.62, -5.448], [-2.179, 3.076, -5.448], [-4.358, 6.152, -3.269], [-2.179, 7.684, -3.269], [4.358, 6.152, -3.269], [-6.537, 7.684, -3.269], [0.0, 6.152, -3.269], [2.179, 7.684, -3.269], [-4.358, 4.62, -1.09], [-2.179, 9.228, -1.09], [-4.358, 10.772, -1.09], [2.179, 3.076, -1.09], [0.0, 4.62, -1.09], [-2.179, 3.076, -1.09], [-4.358, 6.152, 1.09], [-2.179, 7.684, 1.09], [4.358, 6.152, 1.09], [-6.537, 7.684, 1.09], [0.0, 6.152, 1.09], [2.179, 7.684, 1.09], [-4.358, 4.62, 3.269], [-2.179, 9.228, 3.269], [-4.358, 10.772, 3.269], [2.179, 3.076, 3.269], [0.0, 4.62, 3.269], [-2.179, 3.076, 3.269], [-4.358, 6.152, 5.448], [-2.179, 7.684, 5.448], [4.358, 6.152, 5.448], [-6.537, 7.684, 5.448], [0.0, 6.152, 5.448], [2.179, 7.684, 5.448], [-4.33, 10.756, 7.588], [-2.205, 3.089, 7.6], [-6.528, 9.238, 7.63], [-0.008, 4.612, 7.634], [-2.15, 9.202, 7.651], [-4.365, 4.647, 7.647], [0.056, 0.111, 9.642], [2.175, 7.671, 9.748], [-0.018, 6.168, 9.795], [-6.471, 7.732, 9.83], [-2.202, 7.695, 9.873], [-4.35, 6.108, 9.888], [-4.328, 10.882, 11.81], [-2.256, 3.124, 11.853], [2.204, 3.131, 12.02], [-0.036, 4.62, 12.036], [-2.114, 9.236, 12.08], [-4.364, 4.7, 12.142], [-0.066, 0.287, 13.887], [1.811, 7.73, 13.979], [-2.417, 7.448, 14.124], [-5.961, 7.767, 14.171], [-0.021, 5.839, 14.565], [0.088, 2.905, 14.646], [-4.09, 9.951, 14.626], [-4.42, 5.03, 14.979], [2.793, 6.064, 16.31], [-6.968, 6.122, 16.315], [-1.533, 9.202, 16.442], [-2.65, 3.138, 16.488], [-2.065, 6.061, 16.725], [-4.222, 7.616, 16.741], [-6.407, 9.177, 16.836], [0.12, 4.63, 17.103], [-0.15, 1.925, 17.271], [-3.998, 10.299, 17.325], [0.286, 7.285, 17.42], [-4.506, 5.046, 17.529], [-2.305, 8.031, 18.85], [-6.134, 7.213, 18.847], [2.114, 4.955, 18.904], [-1.85, 4.186, 18.945], [-8.587, 6.137, 19.3], [-2.073, 1.487, 19.307], [-6.445, 4.564, 19.356], [-4.251, 3.043, 19.398], [-0.4, 6.133, 19.915], [-4.738, 9.202, 19.823], [0.641, 3.006, 19.861], [-3.71, 6.111, 19.941], [-2.015, 3.891, 21.707], [-6.368, 6.989, 21.674], [2.246, 5.245, 21.683], [-2.123, 8.333, 21.687], [0.766, 7.758, 21.696], [-3.62, 10.851, 21.676], [-0.521, 1.376, 21.671], [-4.896, 4.47, 21.705], [0.627, 3.003, 23.515], [-3.734, 6.082, 23.527], [-0.406, 6.144, 23.514], [-4.765, 9.223, 23.514], [-4.25, 3.035, 24.03], [-8.605, 6.113, 24.017], [-2.061, 1.495, 24.03], [-6.431, 4.583, 24.03], [2.046, 4.981, 24.474], [-2.323, 8.068, 24.47], [-1.817, 4.165, 24.475], [-6.185, 7.246, 24.476], [0.366, 7.239, 26.036], [-4.0, 10.322, 26.034], [-0.129, 1.907, 26.033], [-4.498, 4.987, 26.039], [-2.068, 6.121, 26.478], [-6.422, 9.19, 26.491], [0.117, 4.573, 26.473], [-4.251, 7.657, 26.479], [-2.584, 3.074, 26.981], [-6.94, 6.147, 27.0], [2.811, 6.081, 26.994], [-1.552, 9.158, 26.993], [0.164, 6.971, 28.826], [-4.19, 10.063, 28.831], [0.063, 2.168, 28.833], [-4.308, 5.251, 28.826], [-1.424, 4.691, 28.797], [-5.783, 7.767, 28.84], [1.663, 4.457, 28.822], [-2.722, 7.548, 28.82], [2.825, 6.103, 30.622], [-1.557, 9.177, 30.614], [-2.612, 3.032, 30.514], [-6.943, 6.153, 30.671]]}}], "notes_on_the_results": {"notes": ["at electron barriers under 0.15 eV the Fermi level is inside r²SCAN's own conduction band, whose electrons may hold the barrier up", "the search could add or remove atoms at the chemical potentials given, as if from a reservoir, and the interface energy includes what that gained; had the two crystals been their only source, with pure elements left over or the alloy's proportions shifted, the same cells would give 1.29 J/m², or less if those elements reacted in turn"]}, "run_times": ["structure search with the learned potential PET-MAD (170 atoms): 1,074 s on 16 vCPUs (AMD EPYC).", "r²SCAN relaxation in our DFT code (170 atoms): 805 s on 16 vCPUs (Intel Xeon).", "r²SCAN single point in our DFT code (170 atoms): 630 s on 60 vCPUs (Intel Xeon)."]}